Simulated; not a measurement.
{"formula": "Pd2SnGe", "space_group": "Pmc2_1", "property": "optical response and colour of a metal", "method": {"name": "r²SCAN", "program": "dft", "known_error": "In our tests on 21 metals, its reflectance near 633 nm missed the measured one by 4 percentage points in the median, but by 19 to 28 in copper, TiN and AuAl₂, and in an earlier test by 38 in VN."}, "notes": ["The spectrum is that of independent particles, without local fields or spin–orbit coupling. The free electrons' damping isn't calculated, but taken as 0.1 eV. The transitions between bands are smeared by 0.1 eV, and their lifetimes, which would smooth peaks and dips, are left out.", "A reflectance is a flat surface's at normal incidence, and the colour is that of its mirror reflection in daylight. They and ε are means over polarisations. The film is free-standing and has that mean ε, and the sunlight is AM1.5G. The sphere is far smaller than the wavelength, and a value for a range is a mean over photon energy.", "The lowest plasmon is taken as the first energy at which ε₁ rises through zero with an ε₂ under 2, or under 5 if that zero is sharp. The strongest peak of energy loss can lie far higher. Over 8 eV ε₁ often grazes zero, so the plasmon can be many eV wide, and another zero could have counted. Its energy hasn't been tested against measurement."], "values": {"unscreened_plasma_energy_of_free_electrons_eV": 4.97, "least_unscreened_plasma_energy_over_polarisations_eV": 4.08, "polarisation_of_plasmon_and_onset": "along a", "lowest_plasmon_eV": 15.74, "interband_onset_eV": null, "reflectance_percent": {"450 nm": 58, "550 nm": 59, "633 nm": 59, "650 nm": 58}, "permittivity_at_633_nm": {"ε1": -1.2, "ε2": 26}, "interband_ε2": {"0.5 eV": 61, "0.75 eV": 39, "1 eV": 34, "1.25 eV": 27, "1.5 eV": 24, "2 eV": 25, "3 eV": 12, "5 eV": 8.4}, "plasmonic_quality_−ε1/ε2_at_633_nm": 0.05, "colour_CIELAB": {"L*": 82, "a*": -1, "b*": 1, "C*": 2}, "sunlight_absorbed_by_an_opaque_piece_percent": 39, "daylight_through_a_10_nm_film_percent": 19, "width_of_hyperbolic_range_eV": 0.0, "absorption_of_a_small_sphere_in_water_um2_per_um3": {"400 to 700 nm": 15, "700 to 1350 nm": 5.0}, "mean_interband_ε2_from_800_to_2500_nm": 35}, "structure": {"cell": {"a": 3.714, "b": 6.479, "c": 5.954}, "sites": [["Pd", "2a", 0, 0.0508, 0], ["Pd", "2b", 0.5, 0.4236, 0.0015], ["Sn", "2a", 0, 0.3342, 0.3226], ["Ge", "2b", 0.5, 0.1592, 0.7004]], "relaxed_in": "r²SCAN", "starting_structure": "a calculated one from the Open Quantum Materials Database"}, "ground_state": {"method": "r²SCAN", "program": "dft", "energy_above_hull_meV_per_atom": 31, "magnetic_order": "none"}, "notes_on_the_results": {"notes": ["The free electrons' plasma energy is 4.97 eV (5.4 along a, 4.1 along b and 5.3 along c). The plasmon is given for light polarised along a, where the crystal conducts best. With the transitions between bands, the lowest plasmon lies at 15.74 eV, where that polarisation's ε₁ rises through zero and ε₂, with the free electrons' part, is 1.1.", "Up to 8 eV, the mean ε₂ of the transitions between bands has a local peak of 62 at 0.5 eV. For light polarised along a, the ε₂ of the transitions between bands is already over 1 at 0.3 eV, the lowest energy that is looked at, so no onset is given. A clear window, in which it stays under 1 just above the plasmon, is looked for only where the plasmon lies under 5 eV.", "At 633 nm, by axis, ε is −7.1 + 25i along a, 0.84 + 27i along b and 2.6 + 25i along c. Depending on the polarisation, it reflects 63% along a, 58% along b and 56% along c, a contrast of 7 points.", "The absorption of a small sphere of it in water has no strong, clear peak between 0.5 and 5 eV, but rises to 63 μm² per μm³ by 5 eV. The sphere's plasmon needs ε₁ near −3.5 and a small ε₂.", "From 1.22 eV to 2.08 eV, ε₁ is negative for one polarisation and positive for another, and that is the widest of several such stretches. But to count as hyperbolic it has to be larger in size than ε₂ in both, and no such range is 0.05 eV wide. Within that stretch it comes nearest at 1.63 eV, where ε is −6.3 + 27i along a, 6.0 + 25i along b and 2.3 + 22i along c.", "The remaining notes are on the crystal's structure and ground state.", "Another structure of this formula, one from Alexandria in space group P2_1/c, lies 25 meV per atom below the crystal."]}, "run_times": {"this_property": ["r²SCAN single point with independent-particle optics (8 atoms, 400 k-points, 200-point k-mesh for the optics, 129 bands, k·p interpolation between the k-points): 3.2 min on 4 vCPUs (Intel Xeon)."]}}